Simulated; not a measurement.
{"formula": "C3H12N12O3", "space_group": "P-1", "property": "effective masses", "method": {"name": "r²SCAN+rVV10 without spin–orbit coupling or phonons, as the bare bands' conductivity masses, averaged over each edge's carriers at 300 K", "program": "The DFT code and BoltzTraP2 26.3.1"}, "notes": ["A carrier's mass is the harmonic mean over directions.", "The distance to the next band is the least at one k-point, among the states within 0.1 eV of the edge.", "A density-of-states mass gives the effective density of states at 300 K, and can lie under the conductivity mass where a band isn't parabolic.", "Values are capped at 50 mₑ. A heavier mass is only rough, and the interpolation's noise can make it far too light.", "Coordinates of k are in the reciprocal axes of the conventional cell.", "The remaining notes are on the crystal's structure and ground state.", "In a crystal of molecules, the gap in r²SCAN+rVV10 was typically 35 to 45% narrower than by G₀W₀ in our tests."], "values": {"electron_mass_mₑ": 17, "electron_masses_by_direction_mₑ": {"at 6° from c": 6.9, "along a": 47, "normal to the ac plane": "over 50"}, "electron_density_of_states_mass_mₑ": 15, "effective_density_of_conduction_states_at_300_K_per_cm3": 1.4e+21, "conduction_bottom_at": "Γ", "distance_to_the_next_conduction_band_eV": 0.0, "hole_mass_mₑ": 17, "hole_masses_by_direction_mₑ": {"at 24° from a": 10, "at 6° from [101]": 16, "at 6° from the normal to the ac plane": "over 50"}, "hole_density_of_states_mass_mₑ": 14, "effective_density_of_valence_states_at_300_K_per_cm3": 1.3e+21, "valence_top_at": "near k = (0.15, 0.03, −0.46)", "distance_to_the_next_valence_band_eV": 0.0}, "structure": {"cell": {"a": 6.704, "b": 7.78, "c": 10.462, "alpha": 105.24, "beta": 97.61, "gamma": 98.4}, "sites": [["C", "2i", 0.0285, -0.0048, 0.1814], ["C", "2i", 0.263, 0.1207, 0.5192], ["C", "2i", 0.2618, 0.5313, 0.66], ["H", "2i", 0.0663, 0.2437, 0.7804], ["H", "2i", 0.1788, 0.8657, 0.8769], ["H", "2i", 0.1749, -0.0124, 0.5095], ["H", "2i", 0.1897, 0.3803, 0.2177], ["H", "2i", 0.2091, 0.285, 0.0592], ["H", "2i", 0.2673, 0.7104, 0.162], ["H", "2i", 0.2789, 0.7766, 0.328], ["H", "2i", 0.3312, 0.1053, 0.2008], ["H", "2i", 0.3583, 0.1753, 0.6185], ["H", "2i", 0.3522, 0.1161, 0.4392], ["H", "2i", 0.3879, 0.0004, 0.7572], ["H", "2i", 0.4334, 0.1457, 0.9095], ["O", "2i", 0.1096, 0.2328, 0.5064], ["O", "2i", 0.2691, 0.5213, 0.9844], ["O", "2i", 0.4093, 0.7354, 0.9075], ["N", "2i", 0.0584, 0.853, 0.2246], ["N", "2i", 0.1618, 0.9837, 0.8566], ["N", "2i", 0.1379, 0.2696, 0.1364], ["N", "2i", 0.1845, 0.1173, 0.1726], ["N", "2i", 0.2007, 0.4086, 0.5359], ["N", "2i", 0.229, 0.4703, 0.7667], ["N", "2i", 0.2342, 0.4869, 0.4397], ["N", "2i", 0.2572, 0.8153, 0.2422], ["N", "2i", 0.3056, 0.5799, 0.8885], ["N", "2i", 0.326, 0.0875, 0.8245], ["N", "2i", 0.314, 0.6544, 0.5024], ["N", "2i", 0.3358, 0.6886, 0.6381]], "relaxed_in": "r²SCAN+rVV10", "starting_structure": "a measured one from the Crystallography Open Database"}, "ground_state": {"method": "r²SCAN+rVV10", "program": "dft", "energy_above_hull_meV_per_atom": 450, "magnetic_order": "none"}, "notes_on_the_results": {"notes": ["Electrons, whose edge lies at Γ: 6.89 mₑ at 6° from c, 46.6 along a and 180 normal to the ac plane, with a harmonic mean of 17.4. Their density-of-states mass, with all bands and valleys, is 14.8 mₑ. At the edge's own wavevector, the next band lies 0.19 eV higher. Among the states within 0.1 eV of the edge, that vertical distance falls to zero.", "The valence band comes within 0.02 eV of its top at the zone-boundary point k = (0, 0, 0.5) too.", "Holes, whose edge lies at a point near k = (0.15, 0.03, −0.46): 10.4 mₑ at 24° from a, 16.1 at 6° from [101] and 59 at 6° from the normal to the ac plane, with a harmonic mean of 17.1. Their band comes within 0.02 eV of that edge at the zone-boundary point k = (0, 0, 0.5). Their density-of-states mass, with all bands and valleys, is 14.2 mₑ. At the edge's own wavevector, the next band lies 0.07 eV lower. Among the states within 0.1 eV of the edge, that vertical distance falls to zero.", "The remaining notes are on the crystal's structure and ground state.", "Its volume ends 7% smaller than in the measured structure from which it began. The calculation leaves out thermal and zero-point expansion.", "Another structure of this formula, a measured one (COD 7051677) in space group P-1 too, made of separate CH₆ON₃, C₂N₁₀ and H₂O groups, lies 233 meV per atom below the crystal."], "on_the_method": {"known_error": "We have no test on crystals of molecules or on bands as narrow as its electrons' and holes', whose masses depend strongly on the functional, and whose real carriers often hop as small polarons."}}, "run_times": {"this_property": ["r²SCAN+rVV10 single point with band energies, 6 runs (60 atoms, 24 k-points): from 9 s (bands at 7 k-points) to 32 s (bands at 320 k-points) on 16 vCPUs, summing to 2.0 min.", "BoltzTraP2, band interpolation and Boltzmann transport (60 atoms, 11 bands, 333 irreducible k-points): 7 s on 4 vCPUs (Intel Xeon).", "Together these used 32 vCPU-minutes."]}}